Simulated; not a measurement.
{"formula": "MnS", "space_group": "F-43m", "property": "a calculation that gave no result", "of": "the optical frequencies, with the atoms that move in each", "method": {"name": "lattice dynamics at Γ, starting from the crystal as relaxed in OFR2", "program": "VASP 6.6.1", "in_general": "The harmonic frequencies at the zone centre of the primitive cell are calculated in the ground state's own method and magnetic order, for a metal or an insulator. They leave out the longitudinal shift, anharmonicity and the rest of the zone, so they can't show that a crystal is stable. Against 15 or more crystals' measurements, r²SCAN's and HSE06's highest frequency was typically 2 or 3% off, more if soft. Our DFT code gives the force constants, or VASP the forces on displaced atoms, from which our own scripts take them. The scripts impose the crystal's symmetry and the acoustic sum rule, and find the modes."}, "notes": ["Its times may leave out other runs that it had begun."], "structure": {"cell": {"a": 5.425}, "sites": [["Mn", "4a", 0, 0, 0], ["S", "4c", 0.25, 0.25, 0.25]], "relaxed_in": "OFR2", "starting_structure": "a measured one from the Crystallography Open Database"}, "notes_on_the_results": {"notes": ["The electrons did not reach self-consistency in VASP."]}, "run_times": {"this_calculation": ["VASP, OFR2 forces in one displaced cell for Γ phonons (8 atoms, 147 k-points, spin-polarised): 9.6 min on 16 vCPUs (AMD EPYC).", "VASP, OFR2 forces in one displaced cell for Γ phonons, with its SCF unconverged (8 atoms, 147 k-points, spin-polarised): 26 min on 16 vCPUs (AMD EPYC).", "Together these used 9.5 vCPU-hours."]}}